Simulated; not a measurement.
{"formula": "La4BBr5", "space_group": "C2/m", "property": "orbital make-up of the electronic states", "method": {"name": "r²SCAN+rVV10, with Löwdin's projections of the states", "program": "our DFT code", "known_error": "In our tests on 61 crystals, our DFT code and VASP agreed within 0.05 eV on a centre and 1 point on a share nine times in ten, but another choice of orbitals often changes a share by 10 to 60% of itself, and typically moves a centre by 0.1 eV, or by 0.3 for an early metal's d and 0.7 for a metal's p."}, "notes": ["Our DFT code projects the states on free atoms' orbitals, made orthogonal by Löwdin's method, and our own script averages over energy, so counts and shares are approximate.", "A shell's centre is the mean energy of the middle 80% of its filled states, over all its element's atoms, and its marks are the means around their 10% and 90% points. Its count includes its share of the bonds, so a formally empty shell has one too.", "Energies are from the Fermi level, and states are counted down to −12 eV, or −17 for La 5d, B 2p and Br 4p. A shell may have gaps between its marks, so its centre is a mean and needn't be a level. Weight in a distant band can pull a mark far out, and the centre too.", "Densities of states are of both spins, and are converged to about 5%, except beside narrow peaks and in dips. Those at the Fermi level are averaged over about 0.1 eV, so beside a steep edge they take in its tail.", "The rest of the states lies in shells that aren't named, such as most elements' outer s, or in no orbital, as between the atoms. Most metals' empty p shells aren't projected on, so their neighbours' counts and shares take in part of that weight.", "The d shell of La is wide enough to take in part of the neighbours' states, so its weight in the filled states and at the Fermi level can be too high.", "The f shell of La is empty in the free atom, so its count is mixed in from other states, and its weight in the filled states and at the Fermi level depends much on the projection.", "These states are calculated without spin–orbit coupling, which would split Br 4p."], "values": {"filled_shells": {"La 5d": {"electrons_per_atom": 1.9, "centre_eV": -2.58, "lower_mark_eV": -5.9, "upper_mark_eV": -0.2}, "La 4f": {"electrons_per_atom": 0.1, "centre_eV": -2.62, "lower_mark_eV": -5.4, "upper_mark_eV": -0.3}, "B 2p": {"electrons_per_atom": 2.4, "centre_eV": -0.97, "lower_mark_eV": -1.3, "upper_mark_eV": -0.6}, "Br 4p": {"electrons_per_atom": 5.3, "centre_eV": -5.16, "lower_mark_eV": -6.0, "upper_mark_eV": -4.4}}, "states_at_the_fermi_level_per_eV_per_atom": 0.49, "mean_states_per_eV_per_atom_in_ranges_from_the_fermi_level": {"−1.5 to 0 eV": 0.52, "−0.3 to 0 eV": 0.39, "0 to 0.3 eV": 0.53, "0 to 1.5 eV": 0.75}, "shares_at_the_fermi_level_percent": {"La 5d": 84, "La 4f": 6, "Br 4p": 4, "B 2p": 3, "the rest": 3}, "states_at_the_fermi_level_per_eV_per_atom_of_its_element": {"La 5d": 1.04, "La 4f": 0.078, "B 2p": 0.14, "Br 4p": 0.044}}, "structure": {"cell": {"a": 18.627, "b": 4.163, "c": 8.479, "beta": 105.07}, "sites": [["La", "4i", 0.1497, 0, 0.0846], ["La", "4i", 0.5015, 0, 0.2192], ["B", "2a", 0, 0, 0], ["Br", "2c", 0, 0, 0.5], ["Br", "4i", 0.33, 0, 0.1715], ["Br", "4i", 0.3287, 0, 0.6468]], "relaxed_in": "r²SCAN+rVV10", "starting_structure": "a calculated one from the Open Quantum Materials Database"}, "ground_state": {"method": "r²SCAN+rVV10", "program": "our DFT code", "energy_above_hull_meV_per_atom": 25, "magnetic_order": "none"}, "notes_on_the_results": {"notes": ["Within 1.5 eV of the Fermi level the density of states, per eV and atom and averaged over about 0.1 eV, is highest (3.15) at the upper end of that range. Within 1.5 eV of the Fermi level it is lowest (0.11) at the lower end of that range."]}, "run_times": {"this_property": ["Our DFT code, r²SCAN+rVV10 single point with density of states (10 atoms, 405 k-points, 2,048-point k-mesh for the density of states): 2.1 min on 16 vCPUs (Intel Xeon)."]}}